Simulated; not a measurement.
{"formula": "Y8SiSe4S3", "space_group": "R-3m", "property": "surface energy and work function", "of": {"face": "(0 1 -1 2)", "terminations": ["2 Y, with Se2S2 at 0.09 Å beneath it as cut", "Y4SiSe2S, with 2 Y at 2.76 Å beneath it as cut"]}, "method": {"name": "r²SCAN on a slab", "program": "dft", "known_error": "In our r²SCAN tests, work functions were 0.2 eV too low on average and up to 0.7 (37 faces of 16 crystals), and five elements' mean surface energies within 21% of measurement; compounds' are untested."}, "notes": ["The surface stress is rough: in our test on one face of a metal, it went from 0.8 to 1.9 N/m with the mesh and the thickness.", "The cut breaks 6.2 Y–Se (2.92 to 2.94 Å), 4.6 Y–S (2.76 to 2.78 Å) and 1.5 Y–Si (2.76 Å) bonds per nm², for the two new faces together.", "The slab's two sides differ, so its energy and stress are their means, and any pair of numbers is in the order of the terminations.", "The slab is bare and stoichiometric. A learned potential (PET-OMat) chose its cut and starting positions, from which r²SCAN relaxed it, with its middle held. A reconstruction may have been missed, and no other thickness was tried."], "values": {"mean_surface_energy_J_per_m2": 0.7, "work_function_eV": [2.25, 2.76], "mean_tensile_surface_stress_averaged_over_directions_N_per_m": 1.5, "outer_atoms_move_out_from_slab_middle_A": [{"Y": -0.22}, {"Y": -0.15, "S": 0.04, "Se": {"least": 0.07, "greatest": 0.2}, "Si": 0.2}]}, "structure": {"cell": {"a": 8.004, "c": 19.969}, "sites": [["Y", "6c", 0, 0, 0.2576], ["Y", "18h", 0.1656, 0.8344, 0.0766], ["Si", "3a", 0, 0, 0], ["Se", "3b", 0, 0, 0.5], ["Se", "9d", 0.5, 0, 0.5], ["S", "9e", 0.5, 0, 0]], "relaxed_in": "r²SCAN", "starting_structure": "a calculated one from the Alexandria database", "slab": {"atoms": 32, "thickness_A": 11.4, "surface_cell": {"a": 8.0, "b": 8.1, "gamma": 90.0}}}, "ground_state": {"method": "r²SCAN", "program": "dft", "energy_above_hull_meV_per_atom": 3, "magnetic_order": "none"}, "run_times": {"this_property": ["The learned potential PET-OMat, first guess at the structure, which DFT may not use (16 atoms): 8 s on 4 vCPUs (Intel Xeon).", "The learned potential PET-OMat, screening and relaxations of candidate slabs, 3 runs (at most 112 atoms): from 39 s (1 face) to 2.5 min (13 faces) on 16 vCPUs (AMD EPYC), summing to 4.0 min.", "r²SCAN relaxation in a fixed cell, 6 runs (32 atoms, 25 k-points, cell with vacuum): from 23 s (7 steps) to 1.8 min (5 steps) on 16 vCPUs, summing to 7.6 min.", "r²SCAN single point, 9 runs: from 34 s to 88 s (both of those: 32 atoms, 49 k-points, cell with vacuum) on 16 vCPUs, summing to 7.6 min.", "Together these used 5.2 vCPU-hours.", "These runs were for 6 cuts of its faces together."]}}